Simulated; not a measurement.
{"formula": "CaTiPt2Al", "space_group": "I-4m2", "property": "electric field gradients and quadrupole couplings", "method": {"name": "r²SCAN", "program": "dft", "known_error": "These runs use's own PAW data, which differ from the ground state's."}, "notes": ["The gradients are for atoms at rest. Vzz is the tensor's principal value of largest size. A coupling is the size of eQVzz/h, for the isotope's tabulated quadrupole moment Q (Stone, IAEA, INDC(NDS)-0833, 2021).", "Spin–orbit coupling is left out, which can move the gradients at and beside Pt. In our tests it moved some heavy elements' by next to nothing, and Bi's in Bi₂Se₃ by over half.", "We haven't compared a gradient at Pt with measurement, so the known error doesn't cover it."], "caution": "Some of these results are doubtful; see the notes after them.", "values": {"sites": {"Ca": {"Vzz_1e21_V_per_m2": 2.7, "asymmetry": 0.0, "isotope": "43Ca", "quadrupole_coupling_size_MHz": 2.67, "highest_NQR_line_MHz": 0.572}, "Ti": {"Vzz_1e21_V_per_m2": 1.58, "asymmetry": 0.0, "isotope": "49Ti", "quadrupole_coupling_size_MHz": 9.44, "highest_NQR_line_MHz": 2.02}, "Pt": {"Vzz_1e21_V_per_m2": 27.3, "asymmetry": 0.99}, "Al": {"Vzz_1e21_V_per_m2": 0.97, "asymmetry": 0.0, "isotope": "27Al", "quadrupole_coupling_size_MHz": 3.44, "highest_NQR_line_MHz": 1.03}}}, "structure": {"cell": {"a": 4.12, "c": 11.347}, "sites": [["Ca", "2a", 0, 0, 0], ["Ti", "2c", 0, 0.5, 0.25], ["Pt", "4e", 0, 0, 0.3825], ["Al", "2d", 0, 0.5, 0.75]], "relaxed_in": "r²SCAN", "starting_structure": "a calculated one from the Alexandria database"}, "ground_state": {"method": "r²SCAN", "program": "dft", "energy_above_hull_meV_per_atom": 29, "magnetic_order": "none"}, "notes_on_the_results": {"notes": ["By Löwdin's projections in the DFT code, Pt's d orbitals hold 8.97 electrons, and dxy + dx²−y² − (dxz + dyz)/2 − dz² is +0.02, with z along the axis of Vzz. These counts move charge from anions to cations, so they compare only between sites with like neighbours, and to about 0.03 electron. A positive imbalance makes Vzz more positive, but uneven p orbitals, which aren't counted, often outweigh it.", "The gradient at Pt is what is left of large parts that cancel.", "At Ca, Ti and Al, a coarser mesh of k-points may change the gradient by up to a quarter, or by 0.04 × 10²¹ V/m² where it is small.", "Where the asymmetry is near 1, Vzz's sign and axis say little."]}, "run_times": {"this_property": ["r²SCAN single point with electric field gradients (5 atoms, 4,000 k-points): 63 s on 4 vCPUs (Intel Xeon).", "r²SCAN single point with electric field gradients on a coarser k-mesh as a check (5 atoms, 1,944 k-points): 42 s on 4 vCPUs (Intel Xeon).", "r²SCAN single point (5 atoms, 864 k-points): 16 s on 4 vCPUs (AMD EPYC).", "Together these used 8.1 vCPU-minutes."]}}